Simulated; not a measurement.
{"formula": "Dy2OS2", "space_group": "Pnma", "property": "point defect", "of": {"defect": "O vacancy"}, "method": {"name": "HSE06 supercell at one k-point, with the atoms held where r²SCAN left them after a search in PBEsol, and corrected for its size", "program": "VASP 6.6.1, with our DFT code for the band gap and the permittivities, and pydefect 0.10.1 for the correction", "known_error": "Seven anion vacancies' levels were 0.5 eV from measured ones on average."}, "notes": ["Charges from +2 to 0 were calculated, in a supercell of 80 atoms whose images lie 10.1 Å apart. There, at one mean-value k-point, away from Γ, VASP relaxed six defect structures with PBEsol, and then, with r²SCAN, the best at each charge that the defect held. A relaxation stops, often at its first step in the second functional, once it is predicted to gain under 4 meV more in the first or 8 meV in the second, and that gain is counted. One that runs out of steps may have up to 50 meV left. The size correction (after Kumagai and Oba) uses a static permittivity of 15.3 to 18.1 by axis.", "The remaining notes are on the crystal's structure and ground state.", "Dy is calculated as trivalent, with its 4f electrons held in the core, so their moment and levels are left out. Its PAW file is pslibrary's, regenerated with an added f projector that was set by agreement with VASP.", "The gap in r²SCAN is usually too narrow, but the 4f levels that are left out, above all Pr's and Tb's, can really lie inside a wide gap, and make the real one narrower still."], "caution": "Some of these results are doubtful; see the notes after them.", "structure": {"cell": {"a": 15.536, "b": 3.796, "c": 6.727}, "sites": [["Dy", "4c", 0.0408, 0.25, 0.2054], ["Dy", "4c", 0.1645, 0.25, 0.7557], ["O", "4c", 0.0307, 0.25, 0.8689], ["S", "4c", 0.3187, 0.25, 0.5454], ["S", "4c", 0.4004, 0.25, 0.0133]], "relaxed_in": "r²SCAN", "starting_structure": "a measured one from the Crystallography Open Database"}, "values": {"host_band_gap_eV": 3.13, "stable_charges": [2, 1, 0], "further_charges_may_be_stable": true, "transition_levels": [{"charges": "+2/+1", "above_valence_band_eV": 2.02, "below_conduction_band_eV": 1.11}, {"charges": "+1/0", "above_valence_band_eV": 2.7, "below_conduction_band_eV": 0.43}]}, "ground_state": {"method": "r²SCAN", "program": "our DFT code", "energy_above_hull_meV_per_atom": 12, "magnetic_order_without_4f_moments": "none"}, "notes_on_the_results": {"notes": ["VASP then ran HSE06 on three of the defect's structures and on the perfect cell, with the atoms held. Those are the states that were stable in r²SCAN or might become so, and the hybrid hasn't tested any other charge. The valence-band top is the perfect cell's highest level, moved by r²SCAN's step from its k-point to the true top, and the gap of 3.1 eV is HSE06's by our DFT code. The 4f electrons of Dy are held in the core, so any band edge, level or trapping that they would bring is left out.", "As the Fermi level rises through the gap, the defect's charge goes from +2 to +1, then 0. (+2/+1) lies 2.02 eV above the valence-band top and 1.11 eV below the conduction-band bottom. (+1/0) lies 2.70 eV above the valence-band top and 0.43 eV below the conduction-band bottom. No negative state was found to be stable in the gap.", "Counting from the valence-band top, the study from r²SCAN's energies, in the same gap, has (+2/+1) at 2.00 eV; (+1/0) at 2.73 eV.", "At a charge of +2, its 4 nearest Dy (at first 2.21 to 2.27 Å away) move about 0.3 Å outwards. At a charge of +1, with one unpaired electron and 86% of the atoms' spin on four Dy, its 4 nearest Dy (at first 2.21 to 2.27 Å away) move about 0.15 Å outwards. At a charge of 0, its 4 nearest Dy (at first 2.21 to 2.27 Å away) move about 0.1 Å outwards.", "No run was made at a negative charge, since the search stops where PBEsol shows no level of the defect's own for more electrons, so such a state isn't ruled out.", "HSE06 often makes so wide a gap too narrow, by a few tenths of an eV or, in the widest, by over 2 eV, so levels may lie further from one edge or both than is given, and one just inside the true gap may be missed.", "Another form of this crystal is 3 meV per atom lower, so this one may be unstable to a distortion that this supercell can't hold."]}, "run_times": {"this_property": ["Our DFT code, r²SCAN single point (20 atoms, 24 k-points): 19 s on 4 vCPUs (Intel Xeon).", "Our DFT code, HSE06 single point (20 atoms, 24 k-points): 2.0 min on 16 vCPUs (AMD EPYC).", "Our DFT code, r²SCAN single point with band energies (20 atoms, 64 k-points, bands at 4 k-points): 28 s on 4 vCPUs (Intel Xeon).", "Our DFT code, r²SCAN DFPT Γ-point phonons, permittivity and Born charges with their ground state (20 atoms, 40 k-points, 384-point k-mesh for the field's response in a reduced basis): 12 min on 16 vCPUs (AMD EPYC).", "pydefect, finite-size charge corrections, 8 runs: 1 to 2 s each on 4 vCPUs (AMD EPYC), summing to 9 s.", "Its runs, timed or not, include those on the perfect crystal, and the semilocal search for the defect's structures."]}}